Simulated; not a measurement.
{"formula": "Cu2AsTe4", "space_group": "P-42m", "property": "optical response and colour of a metal", "method": {"name": "r²SCAN+rVV10", "program": "dft", "known_error": "In our tests on 21 metals, its reflectance near 633 nm missed the measured one by 4 percentage points in the median, but by 19 to 28 in copper, TiN and AuAl₂, and in an earlier test by 38 in VN."}, "notes": ["The spectrum is that of independent particles, without local fields or spin–orbit coupling. The free electrons' damping isn't calculated, but taken as 0.1 eV. The transitions between bands are smeared by 0.1 eV, and their lifetimes, which would smooth peaks and dips, are left out.", "A reflectance is a flat surface's at normal incidence, and the colour is that of its mirror reflection in daylight. They and ε are means over polarisations. The film is free-standing and has that mean ε, and the sunlight is AM1.5G. The sphere is far smaller than the wavelength, and a value for a range is a mean over photon energy.", "r²SCAN+rVV10 puts the filled d bands of Cu too high, so any transitions from them begin too low, in a true metal by some tenths of an eV.", "The lowest plasmon is taken as the first energy at which ε₁ rises through zero with an ε₂ under 2, or under 5 if that zero is sharp. The strongest peak of energy loss can lie far higher. Over 8 eV ε₁ often grazes zero, so the plasmon can be many eV wide, and another zero could have counted. Its energy hasn't been tested against measurement."], "structure": {"cell": {"a": 5.991, "c": 5.38}, "sites": [["Cu", "2e", 0.5, 0, 0], ["As", "1b", 0.5, 0.5, 0.5], ["Te", "4n", 0.2307, 0.2307, 0.2524]], "relaxed_in": "r²SCAN+rVV10", "starting_structure": "a calculated one from the Alexandria database"}, "values": {"unscreened_plasma_energy_of_free_electrons_eV": 2.88, "least_unscreened_plasma_energy_over_polarisations_eV": 2.59, "polarisation_of_plasmon_and_onset": "across c", "lowest_plasmon_eV": 16.12, "interband_onset_eV": null, "reflectance_percent": {"450 nm": 32, "550 nm": 38, "633 nm": 40, "650 nm": 40}, "permittivity_at_633_nm": {"ε1": 2.0, "ε2": 11}, "interband_ε2": {"0.5 eV": 48, "0.75 eV": 27, "1 eV": 19, "1.25 eV": 12, "1.5 eV": 7.9, "2 eV": 10, "3 eV": 7.5, "5 eV": 8.6}, "colour_CIELAB": {"L*": 67, "a*": 0, "b*": 7, "C*": 7}, "sunlight_absorbed_by_an_opaque_piece_percent": 55, "daylight_through_a_10_nm_film_percent": 44, "width_of_hyperbolic_range_eV": 0.0, "absorption_of_a_small_sphere_in_water_um2_per_um3": {"400 to 700 nm": 20, "700 to 1350 nm": 11}, "mean_interband_ε2_from_800_to_2500_nm": 21}, "ground_state": {"method": "r²SCAN+rVV10", "program": "dft", "energy_above_hull_meV_per_atom": 81, "magnetic_order": "none"}, "notes_on_the_results": {"notes": ["The free electrons' plasma energy is 2.88 eV (3.0 across c and 2.6 along c). The plasmon is given for light polarised across c, where the crystal conducts best. That polarisation's ε₁ first rises through zero at 1.49 eV, but with an ε₂ of 8.1 that is too damped to count as a plasmon. The lowest zero that is sharp, or has little loss, is the plasmon at 16.12 eV.", "Up to 8 eV, the mean ε₂ of the transitions between bands has local peaks of 11 at 1.9 eV and 9.3 at 5.7 eV. For light polarised across c, the ε₂ of the transitions between bands is already over 1 at 0.3 eV, the lowest energy that is looked at, so no onset is given. A clear window, in which it stays under 1 just above the plasmon, is looked for only where the plasmon lies under 5 eV.", "At 633 nm, depending on the polarisation, it reflects 39% across c and 42% along c, a contrast of 3 points.", "Between 0.5 and 5 eV, a small sphere of it in water absorbs with its most prominent peak at 1.49 eV, where its cross-section for each volume is 17 μm² per μm³ and ε is −1.8 + 8.3i for the polarisation that absorbs most. By 5 eV that cross-section has risen further, to 38. The sphere's plasmon needs ε₁ near −3.5 and a small ε₂.", "From 5.69 eV to 6.34 eV, ε₁ is negative for one polarisation and positive for another, and that is the widest of several such stretches. But to count as hyperbolic it has to be larger in size than ε₂ in both, and no such range is 0.05 eV wide. Within that stretch it comes nearest at 5.90 eV, where ε is −1.4 + 8.9i across c and 1.3 + 8.5i along c."]}, "run_times": {"this_property": ["r²SCAN+rVV10 single point with independent-particle optics (7 atoms, 300 k-points, 150-point k-mesh for the optics, 113 bands, k·p interpolation between the k-points): 57 s on 4 vCPUs (Intel Xeon)."]}}